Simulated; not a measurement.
{"formula": "Gd2Cu2Tl", "space_group": "Cmmm", "property": "electric field gradients and quadrupole couplings", "method": {"name": "r²SCAN", "program": "dft", "known_error": "In our tests on 74 crystals, none a known magnet or with a U, 83 quadrupole couplings lay typically 10% from the measured ones, but small ones can be far off, and in four salts with nearly degenerate d orbitals Fe's Mössbauer splittings were mostly 1.6 to 3 times too large."}, "notes": ["The gradients are for atoms at rest. Vzz is the tensor's principal value of largest size. A coupling is the size of eQVzz/h, for the isotope's tabulated quadrupole moment Q (Stone, IAEA, INDC(NDS)-0833, 2021).", "Spin–orbit coupling is left out, which can move the gradients at and beside Gd and Tl. In our tests it moved some heavy elements' by next to nothing, and Bi's in Bi₂Se₃ by over half.", "The gradient at Gd is less sure than the known error says: in our tests on three metals, Gd's was 0.4 to 1.6 times the measured one.", "We haven't compared a gradient at Tl with measurement, so the known error doesn't cover it.", "The gradients are those of the magnetic state, whose order, uneven filling of the orbitals or slight distortion can give a site a gradient or an asymmetry that the structure's symmetry forbids. Where it makes a site's atoms differ, the largest is given. An NQR line leaves out the hyperfine field of that order, which would split it.", "The remaining notes are on the crystal's structure and ground state.", "r²SCAN can choose the wrong magnetic order in a metal."], "caution": "Some of these results are doubtful; see the notes after them.", "structure": {"cell": {"a": 4.194, "b": 14.11, "c": 3.719}, "sites": [["Gd", "4i", 0, 0.1343, 0], ["Cu", "4j", 0, 0.2975, 0.5], ["Tl", "2c", 0.5, 0, 0.5]], "relaxed_in": "r²SCAN", "starting_structure": "a calculated one, made by putting other elements into a structure from the Materials Project or the Crystallography Open Database and relaxing it with the learned potential PET-OMat"}, "values": {"sites": {"Gd": {"Vzz_1e21_V_per_m2": -1.51, "asymmetry": 0.18, "isotope": "155Gd", "quadrupole_coupling_size_MHz": 46.4, "highest_NQR_line_MHz": 23.3}, "Cu": {"Vzz_1e21_V_per_m2": 5.77, "asymmetry": 0.26, "Vzz_axis": "along c", "isotope": "63Cu", "quadrupole_coupling_size_MHz": 30.7, "highest_NQR_line_MHz": 15.5}, "Tl": {"Vzz_1e21_V_per_m2": -24.5, "asymmetry": 0.89}}}, "ground_state": {"method": "r²SCAN", "program": "dft", "energy_above_hull_meV_per_atom": 0, "magnetic_order": "ferromagnetic"}, "notes_on_the_results": {"notes": ["By Löwdin's projections, Cu's d orbitals hold 9.69 electrons, and dxy + dx²−y² − (dxz + dyz)/2 − dz² is 0.00, with z along the axis of Vzz. These counts move charge from anions to cations, so they compare only between sites with like neighbours, and to about 0.03 electron. A positive imbalance makes Vzz more positive, but uneven p orbitals, which aren't counted, often outweigh it.", "At Gd and Tl, a coarser mesh of k-points may change the gradient by up to a quarter, or by 0.04 × 10²¹ V/m² where it is small.", "Where the asymmetry is near 1, Vzz's sign and axis say little."]}, "run_times": {"this_property": ["r²SCAN single point with electric field gradients, 2 runs (5 atoms, spin-polarised): 68 s (1,650 k-points) and 2.1 min (3,520 k-points) on 16 vCPUs (Intel Xeon).", "r²SCAN single point (5 atoms, 768 k-points, spin-polarised): 75 s on 4 vCPUs (Intel Xeon).", "Together these used 57 vCPU-minutes."]}}